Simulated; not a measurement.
{"formula": "Mg3ZnO4", "space_group": "P4/mmm", "property": "doping limits", "method": {"name": "r²SCAN supercells of the charged native defects, at one k-point, corrected for their size, and set against HSE06's band edges", "program": "VASP 6.6.1, with our DFT code for the band edges and the permittivity, and pydefect 0.10.1 for the correction", "known_error": "Where two crystals' limits differed by 0.75 eV or more, the one with the lower value had reached the higher measured carrier density in 26 of 26 p-type pairs, mostly against three oxides, and 36 of 47 n-type ones, and in wide gaps the limits can be too hopeful by 0.7 eV or more."}, "notes": ["The limits are from vacancies of Mg, Zn and O; interstitial Mg, Zn and O; the antisites O on Mg, O on Zn, Mg on O and Zn on O. Net charges are in brackets, with any spin. With its electrons paired, each is taken at its usual charges, or, if it has none, at growing charges of both signs, up to one that is too great for it, and beyond 4 only as far as its ions' full charges lead. Unpaired electrons are tried where one of those states has a level for them. A listed state needn't be the defect's stable one anywhere in the gap, and at a high charge may include carriers that the host traps beside it. The supercell has 96 atoms, and its images lie 10.3 Å apart. There, at one mean-value k-point, away from Γ, VASP relaxed 105 defect structures with PBEsol, and then, with r²SCAN, each defect's best at each charge that it held. A relaxation stops, often at its first step in the second functional, once it is predicted to gain under 4 meV more in the first or 8 meV in the second, and that gain is counted. One that runs out of steps may have up to 50 meV left. The size correction (after Kumagai and Oba) uses a static permittivity of 11.9 to 12.4 by axis.", "A limit is the Fermi level at which the first of these native defects costs nothing, and says nothing of whether a dopant dissolves or is shallow.", "The remaining notes are on the crystal's structure and ground state.", "The gap in r²SCAN is typically 20 to 30% too narrow, by our tests."], "caution": "Some of these results are doubtful; see the notes after them.", "values": {"host_band_gap_eV": 4.52, "p_type_limit_above_valence_band_eV": 0.21, "n_type_limit_below_conduction_band_eV": 1.05, "growth_for_these_limits": "the best for each doping"}, "structure": {"cell": {"a": 2.987, "c": 8.439}, "sites": [["Mg", "1a", 0, 0, 0], ["Mg", "2h", 0.5, 0.5, 0.2505], ["Zn", "1b", 0, 0, 0.5], ["O", "1c", 0.5, 0.5, 0], ["O", "1d", 0.5, 0.5, 0.5], ["O", "2g", 0, 0, 0.2476]], "relaxed_in": "r²SCAN", "starting_structure": "a calculated one from the Alexandria database"}, "ground_state": {"method": "r²SCAN", "program": "our DFT code", "energy_above_hull_meV_per_atom": 24, "magnetic_order": "none"}, "notes_on_the_results": {"notes": ["Aligned by the mean electrostatic potential, HSE06's valence-band top lies 1.00 eV below r²SCAN's, and its conduction-band bottom 0.18 eV above r²SCAN's, whose gap is 3.35 eV with the supercell's settings. The chemical potentials are bounded by the crystal's competing phases, calculated in our DFT code with r²SCAN at 0 K, and by O₂ at 1000 K and 1 bar, with free energies from CODATA and the NIST-JANAF tables. Any lower form of its own formula is ignored. These energies put the crystal 24 meV per atom above its competing phases of other formulas, which is within the functional's error, so it is taken as level with them, which narrows the chemical potentials' range or fixes them.", "p-type limit: 0.21 eV, counted from the valence-band top into the gap. With the Fermi level there, the O vacancy (2+) costs nothing. This is with chemical potentials, counted from the elements at 0 K, of −4.85 eV for Mg, −2.17 eV for Zn and −1.10 eV for O, in equilibrium with O₂ gas at 1000 K and 1 bar, solid MgO from the Materials Project and solid ZnO from the Materials Project.", "In that growth, with the Fermi level at the valence-band top, the formation energies, in the order in which the donors would pin it, are −0.43 eV for the O vacancy (2+), 4.36 eV for Zn on O (4+), 5.75 eV for Mg on O (4+), 4.53 eV for Zn on O (3+, spin 1/2), 3.06 eV for interstitial Zn (2+), 1.72 eV for the O vacancy (+, spin 1/2), 4.18 eV for interstitial Mg (2+), 6.60 eV for Mg on O (3+, spin 1/2), 5.16 eV for Zn on O (2+), 8.09 eV for Mg on O (2+), 6.78 eV for interstitial Zn (+, spin 1/2), 7.95 eV for interstitial Mg (+, spin 1/2), 8.33 eV for Zn on O (+, spin 1/2) and 11.71 eV for Mg on O (+, spin 1/2). For a lower form of Mg on O (4+) and a lower form of Mg on O (3+, spin 1/2) there is only a rough estimate from PBEsol, by which each would pin the Fermi level later. Around the O vacancy (2+), its 2 nearest Mg (at first 2.11 Å away) move about 0.2 Å outwards, and its 4 nearest Zn (at first 2.11 Å away) move about 0.1 Å outwards.", "n-type limit: 1.05 eV, counted from the conduction-band bottom into the gap. With the Fermi level there, the Zn vacancy (2−) costs nothing. This is with chemical potentials, counted from the elements at 0 K, of −2.67 eV for Mg, 0.00 eV for Zn and −3.27 eV for O, in equilibrium with elemental Zn, solid MgO from the Materials Project and solid ZnO from the Materials Project.", "In that growth, with the Fermi level at the conduction-band bottom, the formation energies, in the order in which the acceptors would pin it, are −2.10 eV for the Zn vacancy (2−), −1.69 eV for the Mg vacancy (2−), 3.31 eV for O on Mg (4−), 3.74 eV for O on Zn (4−), 3.54 eV for O on Zn (3−, spin 1/2), 3.68 eV for O on Mg (3−, spin 1/2), 3.52 eV for O on Zn (2−), 3.92 eV for O on Mg (2−), 3.98 eV for interstitial O (2−), 9.32 eV for Zn on O (4−), 7.48 eV for Zn on O (3−, spin 1/2), 6.74 eV for Zn on O (2−), 14.53 eV for Mg on O (4−), 4.94 eV for interstitial O (−, spin 1/2), 11.19 eV for Mg on O (2−), 6.85 eV for O on Mg (−, spin 1/2), 6.94 eV for Zn on O (−, spin 1/2), 7.40 eV for O on Zn (−, spin 1/2) and 10.95 eV for Mg on O (−, spin 1/2). Where a defect costs more at a greater charge, by these energies it never takes that charge with the Fermi level in the gap. Around the Zn vacancy (2−), its 6 nearest O (at first 2.12 Å away) move about 0.1 Å outwards.", "HSE06 often falls short in a gap this wide. DD-RSH-CAM, a hybrid whose exact exchange follows the crystal's screening in r²SCAN, puts the band edges 6.5 eV apart, by our DFT code and without spin–orbit coupling. In oxides that is often 0.5 eV or more too wide. With its edges in place of HSE06's, the same defects would give a p-type limit of 1.76 eV and an n-type limit of 1.48 eV. In our tests on four oxides and nitrides, published n-type limits lay within about 0.2 eV of DD-RSH-CAM's, and three p-type ones between the two hybrids'.", "O on Mg (2+), O on Mg (4+), O on Mg (+), O on Mg (3+), O on Zn (2+) and O on Zn (+) are left out, since each doesn't hold that charge here, and takes electrons from the valence band or from distant atoms. Mg on O (3−) is left out, since it doesn't hold that charge here, and gives electrons to the conduction band or to distant atoms. Whether a defect holds a charge was tested only in PBEsol or r²SCAN, so a state that is left out might be held with the Fermi level between r²SCAN's band edge and HSE06's. The p-type limit lies beyond r²SCAN's own band edge, so such a state could pin the Fermi level sooner. A hole or an electron in a wide orbital that is made of a band's own states is taken to move with that band's edge from r²SCAN to HSE06. The formation energies above include that change, which is 1.00 eV for O on Zn (−, spin 1/2) and 0.36 eV for Mg on O (4−).", "Another form of this crystal is 2 meV per atom lower, so this one may be unstable to a distortion that this supercell can't hold."]}, "run_times": {"this_property": ["Our DFT code, r²SCAN single point (8 atoms, 128 k-points): 5 s on 4 vCPUs (AMD EPYC).", "Our DFT code, HSE06 single point with band energies (8 atoms, 147 k-points, bands at 3 k-points): 23 s on 16 vCPUs (AMD EPYC).", "Our DFT code, r²SCAN single point with band energies (8 atoms, 288 k-points, bands at 4 k-points): 7 s on 4 vCPUs (AMD EPYC).", "Our DFT code, r²SCAN DFPT Γ-point phonons, permittivity and Born charges with their ground state (8 atoms, 128 k-points, further k-points of its own for the field's response): 21 s on 4 vCPUs (AMD EPYC).", "pydefect, finite-size charge corrections, 139 runs: 2 to 3 s each on 4 vCPUs, summing to 5.4 min.", "Our DFT code, r²SCAN DFPT permittivity and Born charges with their ground state (8 atoms, 128 k-points, further k-points of its own for the field's response): 11 s on 4 vCPUs (AMD EPYC).", "Our DFT code, RPA@r²SCAN dielectric matrix at one q-point with its ground state (8 atoms, 9 k-points, 676 empty bands, 150 eV screening cutoff): 7 s on 4 vCPUs (AMD EPYC).", "Our DFT code, DD-RSH-CAM single point (8 atoms, 147 k-points): 14 s on 16 vCPUs (AMD EPYC).", "Our DFT code, DD-RSH-CAM's screened stand-in single point with band energies (8 atoms, 147 k-points, bands at 3 k-points): 28 s on 16 vCPUs (AMD EPYC).", "Its runs, timed or not, include those on the perfect crystal, and any on an element, but not those behind its hull of competing phases."]}}